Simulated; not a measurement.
{"formula": "Ga27As26N", "space_group": "P1", "property": "point defect", "of": {"defect": "Ga vacancy", "site": ["Ga", "1a", 0.5194, 0.041, 0.8449]}, "method": {"name": "HSE06 supercell at one k-point, with the atoms held where r²SCAN left them after a search in PBEsol, and corrected for its size", "program": "VASP 6.6.1, with our DFT code for the band gap and the permittivities, and pydefect 0.10.1 for the correction", "known_error": "This sort of defect wasn't checked systematically, but donors' levels deeper than 0.1 eV were 0.3 eV from measured ones on average, and anion vacancies' 0.5 eV."}, "notes": ["Charges from +1 to −3 were calculated, in a supercell of 108 atoms whose images lie 13.8 Å apart. There, at one mean-value k-point, away from Γ, VASP relaxed 36 defect structures with PBEsol, and then, with r²SCAN, the best at each charge that the defect held. A relaxation stops, often at its first step in the second functional, once it is predicted to gain under 4 meV more in the first or 8 meV in the second, and that gain is counted. One that runs out of steps may have up to 50 meV left. The size correction (after Kumagai and Oba) uses a static permittivity of 14.1. Of three sites it is on the one that is lowest at a charge of −3, by 0.08 and 0.09 eV in PBEsol. Its other charges were started only there, and on another site its levels may differ. Of the 27 sites that Ga has, only three were calculated.", "At a charge of −1 or above, the vacancy's holes can bond the anions around it in many ways. So further starting structures brought those anions together, or moved one towards the empty site. The most promising new structures, if any, were also relaxed in r²SCAN, and count where it finds them clearly lower. A still lower one isn't ruled out.", "But for a few atoms, the crystal's cell is nearly 27 copies of a smaller one. The smaller cell's bands and phonon branches are folded into this one's zone, so a gap may be direct, or a state or mode lie at Γ, only by that folding."], "caution": "Some of these results are doubtful; see the notes after them.", "values": {"host_band_gap_eV": 1.07, "stable_charges": [1, -2, -3], "further_charges_may_be_stable": true, "transition_levels": [{"charges": "+1/-2", "above_valence_band_eV": null, "below_conduction_band_eV": null}, {"charges": "-2/-3", "above_valence_band_eV": null, "below_conduction_band_eV": null}]}, "structure": {"cell": {"a": 6.882, "b": 13.181, "c": 14.335, "alpha": 67.9, "beta": 85.42, "gamma": 85.01}, "sites": [["Ga", "1a", 0, 0, 0], ["Ga", "1a", 0.0177, 0.1609, 0.4059], ["Ga", "1a", 0.0405, 0.0774, 0.6989], ["Ga", "1a", 0.1148, 0.2237, 0.1156], ["Ga", "1a", 0.1475, 0.2975, 0.8168], ["Ga", "1a", 0.1812, 0.3713, 0.5194], ["Ga", "1a", 0.2198, 0.4449, 0.2231], ["Ga", "1a", 0.2599, 0.5225, 0.9256], ["Ga", "1a", 0.2938, 0.5942, 0.6295], ["Ga", "1a", 0.3386, 0.6636, 0.334], ["Ga", "1a", 0.3704, 0.7435, 0.0373], ["Ga", "1a", 0.4067, 0.8224, 0.7366], ["Ga", "1a", 0.4372, 0.8952, 0.4421], ["Ga", "1a", 0.482, 0.9686, 0.1477], ["Ga", "1a", 0.5194, 0.041, 0.8449], ["Ga", "1a", 0.573, 0.1292, 0.5289], ["Ga", "1a", 0.605, 0.1901, 0.2831], ["Ga", "1a", 0.6293, 0.2587, 0.9705], ["Ga", "1a", 0.6667, 0.3339, 0.6692], ["Ga", "1a", 0.7044, 0.3786, 0.3759], ["Ga", "1a", 0.7416, 0.4822, 0.0754], ["Ga", "1a", 0.7755, 0.5571, 0.7779], ["Ga", "1a", 0.8087, 0.6281, 0.4793], ["Ga", "1a", 0.8485, 0.6998, 0.1887], ["Ga", "1a", 0.8888, 0.7797, 0.8882], ["Ga", "1a", 0.9213, 0.8525, 0.5898], ["Ga", "1a", 0.9612, 0.9253, 0.2972], ["As", "1a", 0.0252, 0.804, 0.0298], ["As", "1a", 0.0615, 0.8817, 0.7291], ["As", "1a", 0.0897, 0.9627, 0.4333], ["As", "1a", 0.1371, 0.0294, 0.1391], ["As", "1a", 0.1745, 0.1032, 0.8408], ["As", "1a", 0.2103, 0.1797, 0.5378], ["As", "1a", 0.2466, 0.2488, 0.259], ["As", "1a", 0.2868, 0.3262, 0.9562], ["As", "1a", 0.3226, 0.3991, 0.6586], ["As", "1a", 0.368, 0.4664, 0.363], ["As", "1a", 0.3983, 0.5482, 0.066], ["As", "1a", 0.4342, 0.6257, 0.7666], ["As", "1a", 0.4671, 0.6983, 0.4716], ["As", "1a", 0.5096, 0.7718, 0.1768], ["As", "1a", 0.5456, 0.8452, 0.8783], ["As", "1a", 0.5833, 0.927, 0.577], ["As", "1a", 0.6216, 0.9983, 0.2883], ["As", "1a", 0.6572, 0.0671, 0.9875], ["As", "1a", 0.6947, 0.1435, 0.6832], ["As", "1a", 0.7669, 0.2855, 0.1136], ["As", "1a", 0.8032, 0.3612, 0.8104], ["As", "1a", 0.836, 0.4308, 0.5079], ["As", "1a", 0.8742, 0.5021, 0.2193], ["As", "1a", 0.9155, 0.5848, 0.917], ["As", "1a", 0.9494, 0.6567, 0.6188], ["As", "1a", 0.9932, 0.7295, 0.3248], ["N", "1a", 0.7264, 0.2146, 0.3984]], "relaxed_in": "r²SCAN", "starting_structure": "a calculated one from the Open Quantum Materials Database"}, "ground_state": {"method": "r²SCAN", "program": "our DFT code", "energy_above_hull_meV_per_atom": 28, "magnetic_order": "none"}, "notes_on_the_results": {"notes": ["VASP then ran HSE06 on five of the defect's structures and on the perfect cell, with the atoms held. Those are the states that were stable in r²SCAN or might become so, and the hybrid hasn't tested any other charge. The valence-band top is the perfect cell's highest level, moved by r²SCAN's step from its k-point to the true top, and the gap of 1.1 eV is HSE06's by our DFT code.", "A carrier that is widely spread in r²SCAN isn't shown to be localised in the hybrid. In so small a cell its exchange with itself and the size correction then make its level too deep, so that isn't settled. In our tests such acceptors came out 0.15 to 0.35 eV deeper than measured.", "As the Fermi level rises through the gap, the defect's charge goes from +1 to −2, then −3. (+1/−2) isn't settled, and came out 0.57 eV above the valence-band top and 0.50 eV below the conduction-band bottom. It takes more than one electron at once (negative U), and there the charge 0 lies 0.40 eV higher and −1 lies 0.07 eV higher. (−2/−3) isn't settled, and came out 0.68 eV above the valence-band top and 0.38 eV below the conduction-band bottom.", "Counting from the valence-band top, the study from r²SCAN's energies, in the same gap, has (+1/−2) at 0.47 eV; (−2/−3) at 0.49 eV.", "At a charge of −3, its 4 nearest As (at first 2.43 to 2.48 Å away) move about 0.25 Å inwards. At a charge of −2, with one unpaired electron and 40% of the atoms' spin on one As, its 4 nearest As (at first 2.43 to 2.48 Å away) move about 0.25 Å inwards. At a charge of +1, one As atom nearby moves 2.3 Å, into the empty site, and then has 3 As at 2.48 Å.", "At a charge of +1 it has in effect become As on Ga's site beside a vacancy of As. No barrier to that change was calculated, so a plain vacancy may persist, with other levels. Only the nearest neighbours are listed, so longer bonds may be left out.", "The remaining notes are on the crystal's structure and ground state.", "At its size, the gap in r²SCAN is typically 20 to 40% too narrow, by our tests, and can be under half the real one."]}, "run_times": {"this_property": ["Our DFT code, r²SCAN single point (54 atoms, 12 k-points): 3.2 min on 4 vCPUs (Intel Xeon Platinum 8375C).", "Our DFT code, HSE06 single point (54 atoms, 4 k-points): 11 min on 32 vCPUs (AMD EPYC).", "Our DFT code, r²SCAN single point with band energies (54 atoms, 20 k-points, bands at 4 k-points): 61 s on 16 vCPUs (AMD EPYC).", "Our DFT code, r²SCAN DFPT Γ-point phonons, permittivity and Born charges with their ground state (54 atoms, 36 k-points, further k-points of its own for the field's response): 2.4 h on 16 vCPUs (AMD EPYC).", "pydefect, finite-size charge corrections, 44 runs: 2 s each on 4 vCPUs, summing to 88 s.", "Its runs, timed or not, include those on the perfect crystal, and the semilocal search for the defect's structures."]}}